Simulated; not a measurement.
{"material": "amorphous SiO₂/largely crystalline HfO₂ with an oxide layer of 75% Ge and 25% Nb", "family": "dipole layers between amorphous silica and largely crystalline hafnia", "design": {"dopant": "Nb", "codopant": "Ge", "share": 75}, "added_cations_1e14_per_cm2": {"Ge": 5.44, "Nb": 1.81}, "method": "Learned potentials made this structure. NEP89 quenched the two films, and PET-MAD relaxed them, and then, with every mass set to 25 u, melted the middle of the stack at 5000 K, held it at 3200 K for 4.5 ps, cooled it to 1400 K in 9 ps and then to 100 K, and relaxed it. r²SCAN at 500 eV (PAW, Γ point, dipole correction) then relaxed it for up to 12 steps, towards 0.12 eV/Å. Atoms tagged 0 stayed where the potentials put them, and those tagged 2 moved as one body. The undoped stacks' and crystalline oxides' values were calculated beforehand in the DFT code, with the same PAW files. A threshold shift is the vacuum step of a blank, which is the same stack with a layer of HfO₂, less this stack's.", "check_against_measurements": "This method missed its check: for six elements, differences between mean shifts were 0.32 V off, where 0.25 was allowed and predicting no change gives 0.44. That supports a large change's direction, and not its size. The other quantities are unchecked. No measured shift was compared for Ge. No measured shift was compared for Nb.", "limits": "There is no silicon channel, gate metal or fixed charge, and the layer was put at the interface by hand. The potentials have no explicit long-range electrostatics. PET-MAD's energies favour large dipoles more than r²SCAN's do, so it probably exaggerates differences between layers. The slab's free faces can set its gap. The melt's height is fixed by an assumed volume for each oxide, which the added thickness mostly repeats.", "note": "This is one small glass. Its step scatters from glass to glass by 0.6 to 1.2 V, depending on the layer, so only the mean of many is a prediction. A state's shares are as the DFT code divides it among the atoms, and another division would give other shares.", "zero_of_the_shifts": "The blank only adds HfO₂ to HfO₂, which should shift nothing, yet its vacuum step lies 0.26 ± 0.05 V from that of the stack with no layer, for an unknown cause. So the zero of these shifts is unsure by about that much, and those from the blank were mostly more negative than the measured ones. This layer's mean shift is negative from the blank and positive from the stack with no layer, so the calculation doesn't show which way it moves a threshold.", "threshold_shift_of_all_cells_V": {"mean": -0.084, "standard_error": 0.078, "cells": 128, "mean_from_the_stack_with_no_layer": 0.18}, "r2SCAN": {"vacuum_step_hafnia_less_silica_eV": 1.582, "slab_gap_eV": 2.313, "highest_filled_state_shares": {"O": 0.95, "Si": 0.0, "Hf": 0.04, "Ge": 0.01, "Nb": 0.0}, "lowest_empty_state_shares": {"O": 0.64, "Si": 0.36, "Hf": 0.0, "Ge": 0.0, "Nb": 0.0}, "threshold_shift_V": -3.372, "largest_force_left_eV_per_angstrom": 0.081, "dopants": {"Ge": {"effective_coordination_number": 3.96, "oxygen_bond_angstrom": 1.756, "share_of_its_oxygens_on_Si": 0.26, "share_of_its_oxygens_on_Hf": 0.65}, "Nb": {"effective_coordination_number": 5.13, "oxygen_bond_angstrom": 1.954, "share_of_its_oxygens_on_Si": 0.09, "share_of_its_oxygens_on_Hf": 0.82}}, "Si_O_Si_bridges": 43, "oxygens_on_one_Si": 9, "O_O_bonds": 0}, "structure_from_the_learned_potentials": {"cell_angstrom": [10.5, 10.5, 29.0], "elements": "O O Si O Si O Si O O O O Si O Si O O Si O O O O O O Si O O O O Si O O O Si Si Si O O Si O O Si O Si O O Si Si O O Si O Si Si O Si Si O O O O O O O O O O O Si O O Si Si Hf O O Hf O Hf Hf O O O O O O Hf O Hf O O O O O Hf Hf O Hf Hf O O Hf Hf O O Hf Hf Hf O O Hf O Hf O O O O O O Hf Hf O O O Hf O Hf O O O O O O O O O O O O Hf O O O Hf Hf O O Ge Ge O O O Nb O O Ge Ge O O O O O O O Ge O Nb O O Ge", "tags": "1110001100010010101011111100111101111010010011000101000010111001101101012222221122122222112122221221112112112121112222121212112111211111211211211111111111111111111111111", "positions_angstrom": [[7.071, 2.884, 10.339], [3.374, 6.151, 9.496], [9.593, 6.663, 9.85], [10.055, 2.446, 8.858], [4.059, 4.326, 5.908], [10.076, 6.903, 7.7], [4.47, 7.666, 13.017], [8.328, 1.619, 12.202], [9.13, 8.247, 5.822], [6.52, 6.773, 7.663], [8.006, 0.011, 5.754], [5.27, 10.238, 11.322], [5.602, 4.932, 5.842], [1.937, 6.441, 5.6], [0.738, 7.291, 9.62], [5.473, 0.71, 6.491], [4.828, 6.37, 10.308], [7.048, 4.171, 7.895], [8.16, 7.534, 16.287], [9.766, 10.467, 7.606], [9.011, 0.334, 10.02], [5.57, 7.739, 9.772], [4.717, 0.093, 9.773], [3.967, 1.463, 9.249], [5.0, 2.676, 8.865], [9.773, 6.41, 11.436], [3.003, 5.303, 5.062], [2.064, 6.485, 7.226], [8.384, 0.164, 11.502], [8.404, 4.325, 11.959], [1.392, 4.328, 8.802], [4.491, 6.486, 11.854], [3.913, 1.186, 6.335], [9.88, 4.922, 12.134], [6.22, 3.684, 9.238], [6.429, 3.218, 13.03], [0.29, 3.928, 11.136], [9.46, 9.825, 6.116], [5.654, 5.046, 9.925], [7.665, 1.368, 7.948], [1.809, 9.397, 5.858], [8.262, 7.59, 9.461], [6.841, 5.403, 6.84], [6.835, 9.361, 7.867], [9.397, 9.733, 12.312], [10.478, 3.868, 9.549], [6.793, 7.977, 8.722], [0.389, 10.054, 5.332], [3.007, 0.001, 5.625], [3.596, 3.673, 14.358], [3.948, 2.685, 5.616], [2.65, 5.198, 8.47], [1.074, 7.456, 8.061], [0.328, 6.162, 5.295], [9.141, 1.09, 8.622], [9.542, 6.713, 6.173], [4.89, 1.092, 12.12], [3.537, 4.511, 7.389], [6.88, 10.035, 11.312], [5.013, 3.986, 15.038], [9.458, 5.108, 9.249], [3.166, 1.264, 7.78], [1.465, 8.93, 7.421], [10.282, 4.901, 13.67], [4.511, 9.034, 12.098], [2.218, 7.992, 5.096], [2.417, 0.988, 13.05], [7.536, 2.994, 11.904], [8.254, 5.712, 6.06], [3.019, 1.936, 10.501], [6.946, 0.243, 6.997], [3.424, 1.808, 12.116], [9.812, 8.888, 23.5], [2.809, 2.39, 21.932], [8.057, 4.794, 23.927], [8.061, 0.98, 22.412], [9.807, 2.393, 21.929], [4.56, 0.98, 22.415], [4.57, 5.52, 18.409], [5.86, 1.287, 18.088], [2.809, 7.638, 21.915], [1.06, 10.032, 23.932], [6.387, 6.675, 18.904], [8.063, 10.037, 23.933], [9.811, 5.111, 22.112], [6.311, 8.889, 23.504], [6.309, 10.365, 22.123], [1.062, 6.226, 22.395], [8.072, 1.528, 20.307], [7.487, 2.579, 15.582], [4.557, 10.036, 23.938], [1.038, 6.602, 15.895], [9.816, 7.639, 21.912], [2.811, 3.644, 23.513], [6.31, 3.647, 23.508], [8.058, 2.351, 23.884], [3.077, 2.738, 19.804], [9.809, 3.645, 23.511], [9.812, 10.365, 22.116], [4.132, 6.38, 16.299], [9.706, 7.924, 19.815], [9.646, 6.009, 15.208], [4.562, 2.349, 23.888], [4.291, 6.485, 20.265], [9.905, 2.491, 19.84], [1.06, 0.979, 22.411], [0.806, 5.29, 18.519], [9.751, 6.629, 18.298], [1.06, 7.59, 23.871], [1.045, 0.01, 18.429], [1.061, 4.788, 23.928], [6.177, 6.889, 15.83], [9.743, 1.51, 18.092], [8.284, 6.32, 20.315], [6.31, 5.112, 22.107], [8.063, 7.596, 23.866], [6.306, 2.391, 21.928], [2.812, 5.109, 22.114], [2.719, 7.839, 19.776], [8.061, 6.229, 22.393], [1.358, 3.753, 19.791], [4.562, 4.793, 23.929], [9.551, 4.348, 19.284], [2.81, 8.887, 23.503], [2.85, 9.421, 18.31], [7.822, 1.743, 17.303], [1.056, 2.346, 23.885], [7.926, 8.92, 19.931], [4.469, 1.272, 20.33], [2.901, 2.43, 15.286], [6.312, 7.642, 21.914], [0.93, 3.894, 16.985], [1.019, 6.532, 20.285], [0.959, 9.038, 19.908], [7.476, 5.419, 14.71], [4.835, 3.869, 19.83], [4.564, 7.595, 23.866], [3.49, 3.837, 17.841], [6.186, 2.312, 19.848], [2.81, 10.363, 22.119], [8.921, 4.924, 16.816], [5.013, 8.98, 19.588], [4.561, 6.228, 22.394], [4.784, 9.966, 17.714], [9.999, 9.2, 17.877], [2.622, 6.385, 18.366], [9.946, 9.157, 13.865], [8.718, 9.17, 16.658], [5.635, 8.505, 16.85], [1.003, 1.178, 20.196], [2.526, 1.597, 18.137], [2.272, 0.239, 14.888], [9.155, 10.014, 15.17], [6.29, 5.258, 17.174], [2.31, 2.892, 16.917], [6.726, 3.842, 14.657], [9.528, 7.514, 13.966], [1.164, 9.394, 14.148], [5.722, 7.516, 13.991], [3.112, 7.527, 13.907], [2.59, 4.885, 14.533], [7.521, 10.287, 17.197], [3.6, 3.259, 12.797], [2.679, 6.468, 15.282], [3.78, 10.247, 15.803], [8.031, 5.343, 18.388], [1.174, 0.622, 16.29], [7.392, 3.393, 18.57], [6.437, 8.028, 20.041]]}, "structure_after_r2SCAN": {"cell_angstrom": [10.5, 10.5, 29.0], "elements": "O O Si O Si O Si O O O O Si O Si O O Si O O O O O O Si O O O O Si O O O Si Si Si O O Si O O Si O Si O O Si Si O O Si O Si Si O Si Si O O O O O O O O O O O Si O O Si Si Hf O O Hf O Hf Hf O O O O O O Hf O Hf O O O O O Hf Hf O Hf Hf O O Hf Hf O O Hf Hf Hf O O Hf O Hf O O O O O O Hf Hf O O O Hf O Hf O O O O O O O O O O O O Hf O O O Hf Hf O O Ge Ge O O O Nb O O Ge Ge O O O O O O O Ge O Nb O O Ge", "tags": "1110001100010010101011111100111101111010010011000101000010111001101101012222221122122222112122221221112112112121112222121212112111211111211211211111111111111111111111111", "positions_angstrom": [[6.972, 2.87, 10.319], [3.374, 6.193, 9.447], [9.589, 6.672, 9.848], [10.055, 2.446, 8.858], [4.059, 4.326, 5.908], [10.076, 6.903, 7.7], [4.266, 7.872, 12.87], [8.225, 1.696, 12.207], [9.13, 8.247, 5.822], [6.52, 6.773, 7.663], [8.006, 0.011, 5.754], [5.162, 10.39, 11.283], [5.602, 4.932, 5.842], [1.937, 6.441, 5.6], [0.723, 7.313, 9.614], [5.473, 0.71, 6.491], [4.801, 6.421, 10.299], [7.048, 4.171, 7.895], [7.82, 7.898, 16.17], [9.766, 10.467, 7.606], [8.919, 0.374, 10.011], [5.556, 7.769, 9.742], [4.721, 0.231, 9.712], [3.935, 1.566, 9.217], [4.947, 2.775, 8.79], [9.757, 6.42, 11.424], [3.003, 5.303, 5.062], [2.064, 6.485, 7.226], [8.281, 0.246, 11.497], [8.332, 4.368, 11.814], [1.391, 4.33, 8.81], [4.417, 6.589, 11.819], [3.913, 1.186, 6.335], [9.797, 4.934, 12.12], [6.183, 3.728, 9.23], [6.282, 3.393, 12.927], [0.255, 3.939, 11.154], [9.46, 9.825, 6.116], [5.638, 5.097, 9.921], [7.665, 1.368, 7.948], [1.809, 9.397, 5.858], [8.263, 7.596, 9.442], [6.841, 5.403, 6.84], [6.835, 9.361, 7.867], [9.316, 9.784, 12.213], [10.472, 3.872, 9.565], [6.793, 7.977, 8.722], [0.389, 10.054, 5.332], [3.007, 0.001, 5.625], [3.322, 3.951, 14.184], [3.948, 2.685, 5.616], [2.653, 5.186, 8.48], [1.074, 7.456, 8.061], [0.328, 6.162, 5.295], [9.141, 1.09, 8.622], [9.542, 6.713, 6.173], [4.72, 1.225, 12.083], [3.537, 4.511, 7.389], [6.762, 10.156, 11.328], [4.74, 4.218, 14.875], [9.471, 5.118, 9.228], [3.166, 1.264, 7.78], [1.465, 8.93, 7.421], [10.078, 4.922, 13.674], [4.307, 9.165, 11.864], [2.218, 7.992, 5.096], [2.172, 1.208, 12.903], [7.428, 3.063, 11.885], [8.254, 5.712, 6.06], [2.936, 2.064, 10.397], [6.946, 0.243, 6.997], [3.263, 1.971, 12.034], [9.426, 9.393, 23.33], [2.422, 2.896, 21.761], [7.671, 5.3, 23.756], [7.674, 1.486, 22.241], [9.42, 2.898, 21.758], [4.173, 1.486, 22.244], [4.189, 5.96, 18.254], [5.539, 1.684, 17.957], [2.422, 8.144, 21.744], [0.674, 10.538, 23.762], [6.01, 7.1, 18.733], [7.677, 10.542, 23.762], [9.424, 5.616, 21.942], [5.924, 9.395, 23.334], [5.922, 10.871, 21.952], [0.675, 6.732, 22.224], [7.696, 1.983, 20.123], [7.261, 2.942, 15.474], [4.17, 10.541, 23.767], [0.778, 6.914, 15.67], [9.429, 8.144, 21.742], [2.424, 4.149, 23.342], [5.923, 4.152, 23.337], [7.671, 2.856, 23.713], [2.672, 3.172, 19.623], [9.422, 4.15, 23.34], [9.425, 10.87, 21.946], [3.811, 6.714, 16.096], [9.349, 8.398, 19.632], [9.422, 6.154, 15.111], [4.175, 2.854, 23.718], [3.925, 6.965, 20.093], [9.544, 2.953, 19.691], [0.674, 1.485, 22.24], [0.457, 5.762, 18.392], [9.405, 7.071, 18.126], [0.673, 8.095, 23.7], [0.673, 0.461, 18.264], [0.674, 5.294, 23.758], [5.89, 7.267, 15.727], [9.401, 1.94, 17.953], [7.899, 6.798, 20.135], [5.924, 5.617, 21.936], [7.676, 8.102, 23.695], [5.919, 2.897, 21.757], [2.425, 5.614, 21.944], [2.363, 8.329, 19.605], [7.674, 6.735, 22.222], [0.978, 4.218, 19.62], [4.175, 5.298, 23.758], [9.187, 4.812, 19.16], [2.423, 9.393, 23.332], [2.503, 9.899, 18.151], [7.482, 2.123, 17.21], [0.669, 2.851, 23.714], [7.544, 9.363, 19.695], [4.072, 1.741, 20.149], [2.518, 2.798, 15.123], [5.926, 8.147, 21.743], [0.517, 4.376, 16.76], [0.64, 7.015, 20.107], [0.597, 9.517, 19.747], [7.193, 5.724, 14.516], [4.434, 4.32, 19.623], [4.177, 8.101, 23.695], [3.066, 4.31, 17.644], [5.796, 2.773, 19.689], [2.423, 10.869, 21.948], [8.537, 5.308, 16.708], [4.649, 9.429, 19.43], [4.174, 6.733, 22.223], [4.461, 10.37, 17.568], [9.628, 9.631, 17.73], [2.259, 6.878, 18.19], [9.787, 9.258, 13.808], [8.382, 9.538, 16.485], [5.254, 8.862, 16.727], [0.66, 1.669, 20.033], [2.091, 2.072, 17.934], [1.947, 0.562, 14.78], [8.926, 10.226, 14.96], [5.926, 5.641, 17.023], [1.9, 3.365, 16.722], [6.461, 4.152, 14.528], [9.292, 7.635, 13.85], [0.982, 9.574, 14.096], [5.485, 7.873, 13.875], [2.855, 7.775, 13.646], [2.368, 5.216, 14.232], [7.179, 10.699, 16.893], [3.422, 3.452, 12.644], [2.403, 6.772, 15.054], [3.474, 10.652, 15.66], [7.656, 5.779, 18.272], [0.789, 0.957, 16.113], [7.021, 3.844, 18.445], [6.066, 8.461, 19.871]]}, "run_times": ["melt and quench of 2 cells with the learned potential PET-MAD, 64 runs (169 atoms): 3,325 to 6,371 s each on 4 vCPUs (AMD EPYC, Intel Xeon).", "r²SCAN relaxation, 128 runs (169 atoms): 109 to 1,990 s each on 16 vCPUs (AMD EPYC, Intel Xeon).", "HSE06 single point, 4 runs (169 atoms): 419 to 728 s each on 16 vCPUs (AMD EPYC, Intel Xeon)."]}